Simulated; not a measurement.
{"formula": "Sr2ZnF6", "space_group": "Cmce", "property": "electric field gradients and quadrupole couplings", "method": {"name": "r²SCAN", "program": "dft", "known_error": "In our tests on 74 crystals, 83 quadrupole couplings of various elements lay typically 10% from the measured ones, and within 25% four times in five, though small ones can be far off."}, "notes": ["The gradients are for atoms at rest. Vzz is the tensor's principal value of largest size. A coupling is the size of eQVzz/h, for the isotope's tabulated quadrupole moment Q (Stone, IAEA, INDC(NDS)-0833, 2021). A site's number counts its element's sites in the structure's order.", "The remaining notes are on the crystal's structure and ground state.", "The gap of a halide in r²SCAN is typically 25 to 35% too narrow, by our tests."], "values": {"sites": {"Sr": {"Vzz_1e21_V_per_m2": -6.07, "asymmetry": 0.19, "isotope": "87Sr", "quadrupole_coupling_size_MHz": 44.7, "highest_NQR_line_MHz": 7.44}, "Zn": {"Vzz_1e21_V_per_m2": -6.49, "asymmetry": 0.55, "Vzz_axis": "towards a neighbouring F", "isotope": "67Zn", "quadrupole_coupling_size_MHz": 19.1, "highest_NQR_line_MHz": 5.45}, "F1": {"Vzz_1e21_V_per_m2": 5.16, "asymmetry": 0.34}, "F2": {"Vzz_1e21_V_per_m2": -1.47, "asymmetry": 0.35}, "F3": {"Vzz_1e21_V_per_m2": 4.63, "asymmetry": 0.38}}}, "structure": {"cell": {"a": 5.466, "b": 15.97, "c": 5.764}, "sites": [["Sr", "8f", 0, 0.1586, 0.4989], ["Zn", "4a", 0, 0, 0], ["F", "8e", 0.25, 0.0414, 0.25], ["F", "8e", 0.25, 0.2428, 0.25], ["F", "8f", 0, 0.1147, 0.8986]], "relaxed_in": "r²SCAN", "starting_structure": "a calculated one from the Alexandria database"}, "ground_state": {"method": "r²SCAN", "program": "dft", "energy_above_hull_meV_per_atom": 31, "magnetic_order": "none"}, "run_times": {"this_property": ["r²SCAN single point with electric field gradients (18 atoms, 200 k-points): 18 s on 4 vCPUs (AMD EPYC)."]}}